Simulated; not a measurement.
{"formula": "Ca2Au4ZnGe3", "space_group": "P-4m2", "property": "Mössbauer parameters", "of": {"nucleus": "197Au"}, "method": {"name": "r²SCAN", "program": "dft", "known_error": "Those of linear gold(I) were 11 to 38% too small, and those of square-planar gold(III) up to 1.9 mm/s off, most of all where the measured one is near zero."}, "notes": ["Spin–orbit coupling is left out, which can move the gradients at and beside Au. In our tests it moved some heavy elements' by next to nothing, and Bi's in Bi₂Se₃ by over half.", "The line was fitted to shifts from −1.47 to +2.45 mm/s, so one outside that range may be further off."], "caution": "Some of these results are doubtful; see the notes after them.", "structure": {"cell": {"a": 4.342, "c": 10.734}, "sites": [["Ca", "2g", 0, 0.5, 0.2444], ["Au", "1a", 0, 0, 0], ["Au", "1b", 0.5, 0.5, 0], ["Au", "2g", 0, 0.5, 0.6324], ["Zn", "1c", 0.5, 0.5, 0.5], ["Ge", "1d", 0, 0, 0.5], ["Ge", "2g", 0, 0.5, 0.8639]], "relaxed_in": "r²SCAN", "starting_structure": "a calculated one from the Alexandria database"}, "values": {"sites": {"Au1": {"isomer_shift_mm_per_s": null, "quadrupole_splitting_mm_per_s": -0.4, "Vzz_1e21_V_per_m2": -3.75, "asymmetry": 0, "Vzz_axis": "along c"}, "Au2": {"isomer_shift_mm_per_s": null, "quadrupole_splitting_mm_per_s": -0.28, "Vzz_1e21_V_per_m2": -2.61, "asymmetry": 0, "Vzz_axis": "along c"}, "Au3": {"isomer_shift_mm_per_s": null, "quadrupole_splitting_mm_per_s": 1.43, "Vzz_1e21_V_per_m2": 13.5, "asymmetry": 0.03, "Vzz_axis": "at right angles to c"}}}, "ground_state": {"method": "r²SCAN", "program": "dft", "energy_above_hull_meV_per_atom": 45, "magnetic_order": "none"}, "notes_on_the_results": {"notes": ["The parameters are for atoms at rest. Velocities are for the γ ray of 77.3 keV. The splitting has the sign of eQVzz, for the ground level's tabulated quadrupole moment Q of +547 mb (Stone, IAEA, INDC(NDS)-0833, 2021). A site's number counts its element's sites in the structure's order.", "At Au1 the isomer shift comes out as +2.19 mm/s.", "At Au1, a coarser mesh of k-points changes the quadrupole splitting by 0.03 mm/s.", "At Au2 the isomer shift comes out as +2.16 mm/s.", "At Au2, a coarser mesh of k-points changes the quadrupole splitting by 0.02 mm/s.", "At Au3 the isomer shift comes out as +4.35 mm/s.", "By Löwdin's projections in the DFT code, Au1's d orbitals hold 9.62 electrons, and dxy + dx²−y² − (dxz + dyz)/2 − dz² is +0.02, with z along the axis of Vzz; Au2's d orbitals hold 9.61 electrons, and dxy + dx²−y² − (dxz + dyz)/2 − dz² is +0.03, with z along the axis of Vzz; Au3's d orbitals hold 9.61 electrons, and dxy + dx²−y² − (dxz + dyz)/2 − dz² is −0.04, with z along the axis of Vzz. These counts move charge from anions to cations, so they compare only between sites with like neighbours, and to about 0.03 electron. A positive imbalance makes Vzz more positive, but uneven p orbitals, which aren't counted, often outweigh it.", "The isomer shift is against a source in Pt, from the density at the nucleus by a straight line that is fitted to the measured shifts of 12 sites. It misses those by nearly a fifth of their range, so the shift isn't given as a value."]}, "run_times": {"this_property": ["r²SCAN single point with electric field gradients (10 atoms, 1,960 k-points): 74 s on 4 vCPUs (AMD EPYC).", "r²SCAN single point with electric field gradients on a coarser k-mesh as a check (10 atoms, 968 k-points): 87 s on 4 vCPUs (Intel Xeon).", "r²SCAN single point (10 atoms, 432 k-points): 56 s on 4 vCPUs (Intel Xeon).", "Together these used 14 vCPU-minutes."]}}